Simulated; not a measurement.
{"formula": "MoO2", "space_group": "P2_1/c", "property": "relaxed structure and ground state", "method": {"name": "BEEF-vdW", "program": "VASP 6.6.1", "in_general": "The crystal is relaxed with density functional theory in VASP, a plane-wave PAW code, using BEEF-vdW, a nonlocal van der Waals functional that was trained on molecules, solids and surfaces, with spin. DFT starts from a learned potential's guess (PET-MAD or PET-OMat) where that lies near the starting structure, and from the starting structure too where the guess goes far. A few collinear magnetic orders are tried wherever a moment survives, and the relaxation keeps the starting symmetry unless such an order lowers it. All this is at 0 K, for perfectly ordered crystals, without zero-point energy, spin–orbit coupling or a Hubbard U. VASP gives the energies, forces and stresses, and our own optimiser moves the atoms and the cell, with the stress corrected for the finite cutoff."}, "structure": {"cell": {"a": 5.595, "b": 4.909, "c": 5.688, "beta": 119.99}, "sites": [["Mo", "4e", 0.2301, 0.0078, 0.2136], ["O", "4e", 0.1111, 0.718, 0.3782], ["O", "4e", 0.3909, 0.1978, 0.5922]], "relaxed_in": "BEEF-vdW", "starting_structure": "a calculated one from the Materials Project", "before_relaxation": {"space_group": "P2_1/c", "cell": {"a": 5.541, "b": 4.869, "c": 5.641, "beta": 120.18}, "sites": [["Mo", "4e", 0.2299, 0.0078, 0.2132], ["O", "4e", 0.1118, 0.719, 0.3777], ["O", "4e", 0.3906, 0.1979, 0.5917]]}}, "values": {"volume_Å3_per_atom": 11.28, "density_g_per_cm3": 6.28, "formation_energy_eV_per_atom": -1.887, "band_gap_eV": 0.0, "magnetic_order": "none"}, "notes_on_the_results": {"notes": ["Relaxed MoO₂: space group P2_1/c, 12 atoms in the primitive cell, 11.28 Å³ per atom, 6.28 g/cm³", "Neighbours: Mo has 6 O at 1.99 to 2.10 Å and 1 Mo at 2.51 Å [MoO₆ octahedron, angles 83 to 103°]. O1 has 3 Mo (1 at 1.99, 1 at 2.00 and 1 at 2.01 Å). O2 has 3 Mo (1 at 2.00, 1 at 2.09 and 1 at 2.10 Å).", "Formation energy: −1.887 eV per atom, from bcc Mo (space group Im-3m) and O₂ molecules.", "Magnetism: no moments. No lower state came from starting with parallel or opposed spins.", "Band gap (BEEF-vdW): none, so it is a metal. Its electrons could fill whole bands, but these overlap the next by at least 0.94 eV. The density of states at the Fermi level, averaged over about 0.1 eV, is 0.19 per eV per atom."]}, "run_times": {"this_calculation": ["VASP, BEEF-vdW single point, 7 runs (12 atoms): from 64 s (96 k-points, light settings) to 3.6 min (320 k-points) on 16 vCPUs, summing to 15 min.", "VASP, BEEF-vdW single point, 2 runs (24 atoms, 48 k-points, spin-polarised, light settings): 3.3 to 4.8 min each on 32 vCPUs (AMD EPYC).", "The learned potential PET-OMat, finite-difference Hessian to precondition DFT's relaxation, 2 runs (12 atoms): 9 s each on 4 vCPUs (AMD EPYC).", "VASP, BEEF-vdW relaxation, 2 runs (12 atoms): 6.0 min (150 k-points, 5 steps) and 9.7 min (320 k-points, 3 steps) on 16 vCPUs.", "VASP, BEEF-vdW single point with band energies (12 atoms, 320 k-points, bands at 226 k-points): 4.5 min on 16 vCPUs (Intel Xeon).", "Together these used 14 vCPU-hours."]}}